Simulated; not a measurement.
{"material": "amorphous Hf₀.₈Ti₀.₂O₁.₄₅N₀.₃₆ on 3C-SiC", "family": "amorphous insulators on silicon, germanium and other cubic channels", "design": {"channel": "3C-SiC", "host": "Hf", "guest": "Ti", "share": 0.2, "nitrogen": 0.2}, "what": "one periodic stack of amorphous Hf₀.₈Ti₀.₂O₁.₄₅N₀.₃₆ and 3C-SiC(001), with two interfaces", "formula": "Hf24Ti6C60N14O59Si70", "method": "A stack is periodic, with two abrupt interfaces on 3C-SiC(001), and has no native oxide, interlayer, hydrogen or fixed charge. Both of the channel's faces end in Si. The insulator has just enough extra anions to take the electrons of the faces' cut bonds. The insulator was melted and quenched between the faces by the learned potential PET-MAD, with every mass set to 25 u, under restraints that keep the channel whole, its back bonds free of anions, the anions apart and the film unpolarised. Then r²SCAN relaxed it for up to about eight steps at one k-point, with the channel's inner planes held, and lined up the two sides by the potentials at their atoms. The insulator's edges are medians over 6 cells of the glass alone, which PET-MAD quenched and r²SCAN relaxed. They are from PBE0 with 1/ε∞ of exact exchange, in one snapshot of PET-MAD's zero-point and 300 K vibrations. The channel's edges are HSE06's at r²SCAN's lattice, with the valence edge raised as spin–orbit coupling raises r²SCAN's. The code is our DFT code, but for the channel's lattice and spin–orbit shift and the glass's ε∞, which are VASP's.", "check_against_measurements": {"summary": "This method failed its check, against internal photoemission from one group on 12 channels and photoemission from seven groups on silicon. Between channels, a change in the insulator's conduction edge over the channel's valence edge was 0.68 eV off (root mean square), where 0.5 was allowed and predicting no change gives 0.70. A change of insulator was 0.69 eV off for electrons, against 0.64, and 0.87 for holes, against 0.92. Without silica, both were about twice as far off as predicting no change. Against internal photoemission, the conduction edges of insulators other than silica lay 0.5 eV too low on silicon, on average, and 0.5 eV too high on germanium. Barriers for holes were 0.7 eV too high on average, and Al₂O₃'s and HfO₂'s on silicon 0.9 to 2.3 eV too high. Nine of the alloy channels weren't compared, SiGe among them. The channel's gap, which the barrier for electrons subtracts, is unchecked, as are the density, the permittivity and the bonds.", "properties": {}}, "caveats": ["The potential feels no long-range field, and it sets where the ions near the interface end up, and so the interface's dipole. Melting eight pairs again in r²SCAN moved their mean barriers by up to 0.7 eV, and the standard errors leave that out.", "A stack has a gap if r²SCAN gives it over 0.3 eV at its one k-point. The others are averaged in, and the mean is unsound if they are the majority.", "By our own rule, a cell is partly crystallised if its cations' strongest Bragg peak is over half a perfect crystal's. Glassy ones have 0.15 to 0.4 of it, and some lie between.", "The hybrid's gaps of these glasses can miss those of real films by about 2 eV either way. Silica's is 9.9 eV against a measured 8.9 (Afanas'ev and Stesmans, 2000)."], "this_stack": {"electron_barrier_ev": 1.181, "hole_barrier_ev": 1.069, "r2scan_gap_at_one_k_point_ev": 1.804}, "mean_of_all_stacks": {"electron_barrier_ev": 1.629, "hole_barrier_ev": 0.621, "percent_with_a_gap": 100.0}, "partly_crystallised": false, "strongest_bragg_peak_of_the_cations": 0.272, "mean_atom_of_the_channel_faces": {"bonds_to_insulator_anions": 2.0, "bonds_to_insulator_cations": 0.0, "bonds_along_the_face": 0.0, "share_with_under_four_bonds": 0.0}, "largest_force_left_ev_angstrom": 0.075, "quench_ps": 13.8, "structure_from_learned_potential": {"lattice_angstrom": [[8.708, 4.354, 0.0], [-4.354, 8.708, 0.0], [0.0, 0.0, 29.731]], "sites_fractional": [["Si", 0.9987, 0.0034, 0.4376], ["Si", 0.2978, 0.1014, 0.4384], ["Si", 0.1962, 0.3984, 0.4376], ["Si", 0.4959, 0.4987, 0.4393], ["Si", 0.3938, 0.799, 0.4398], ["Si", 0.6923, 0.8983, 0.4397], ["Si", 0.5965, 0.2005, 0.4402], ["Si", 0.8974, 0.3026, 0.4375], ["Si", 0.7934, 0.5994, 0.4393], ["Si", 0.0939, 0.6974, 0.4379], ["C", 0.2482, 0.2493, 0.4021], ["C", 0.3468, 0.9485, 0.4033], ["C", 0.4462, 0.6502, 0.4034], ["C", 0.5477, 0.3495, 0.4033], ["C", 0.6474, 0.0494, 0.4039], ["C", 0.7463, 0.7513, 0.4035], ["C", 0.846, 0.452, 0.4024], ["C", 0.9467, 0.1509, 0.4022], ["C", 0.0466, 0.8505, 0.4031], ["C", 0.1476, 0.5496, 0.4022], ["Si", 0.0987, 0.1997, 0.3657], ["Si", 0.1984, 0.8994, 0.366], ["Si", 0.2984, 0.5998, 0.366], ["Si", 0.3992, 0.2998, 0.3661], ["Si", 0.498, 0.9992, 0.3665], ["Si", 0.5971, 0.6998, 0.3664], ["Si", 0.6975, 0.3996, 0.3662], ["Si", 0.7971, 0.0993, 0.3661], ["Si", 0.897, 0.8, 0.3662], ["Si", 0.9975, 0.5, 0.3659], ["C", 0.15, 0.05, 0.3295], ["C", 0.45, 0.15, 0.3295], ["C", 0.35, 0.45, 0.3295], ["C", 0.65, 0.55, 0.3295], ["C", 0.55, 0.85, 0.3295], ["C", 0.85, 0.95, 0.3295], ["C", 0.75, 0.25, 0.3295], ["C", 0.05, 0.35, 0.3295], ["C", 0.95, 0.65, 0.3295], ["C", 0.25, 0.75, 0.3295], ["Si", 0.0, 0.0, 0.2929], ["Si", 0.3, 0.1, 0.2929], ["Si", 0.2, 0.4, 0.2929], ["Si", 0.5, 0.5, 0.2929], ["Si", 0.4, 0.8, 0.2929], ["Si", 0.7, 0.9, 0.2929], ["Si", 0.6, 0.2, 0.2929], ["Si", 0.9, 0.3, 0.2929], ["Si", 0.8, 0.6, 0.2929], ["Si", 0.1, 0.7, 0.2929], ["C", 0.25, 0.25, 0.2563], ["C", 0.35, 0.95, 0.2563], ["C", 0.45, 0.65, 0.2563], ["C", 0.55, 0.35, 0.2563], ["C", 0.65, 0.05, 0.2563], ["C", 0.75, 0.75, 0.2563], ["C", 0.85, 0.45, 0.2563], ["C", 0.95, 0.15, 0.2563], ["C", 0.05, 0.85, 0.2563], ["C", 0.15, 0.55, 0.2563], ["Si", 0.1, 0.2, 0.2197], ["Si", 0.2, 0.9, 0.2197], ["Si", 0.3, 0.6, 0.2197], ["Si", 0.4, 0.3, 0.2197], ["Si", 0.5, 1.0, 0.2197], ["Si", 0.6, 0.7, 0.2197], ["Si", 0.7, 0.4, 0.2197], ["Si", 0.8, 0.1, 0.2197], ["Si", 0.9, 0.8, 0.2197], ["Si", 1.0, 0.5, 0.2197], ["C", 0.15, 0.05, 0.1831], ["C", 0.45, 0.15, 0.1831], ["C", 0.35, 0.45, 0.1831], ["C", 0.65, 0.55, 0.1831], ["C", 0.55, 0.85, 0.1831], ["C", 0.85, 0.95, 0.1831], ["C", 0.75, 0.25, 0.1831], ["C", 0.05, 0.35, 0.1831], ["C", 0.95, 0.65, 0.1831], ["C", 0.25, 0.75, 0.1831], ["Si", 0.0, 0.0, 0.1465], ["Si", 0.3, 0.1, 0.1465], ["Si", 0.2, 0.4, 0.1465], ["Si", 0.5, 0.5, 0.1465], ["Si", 0.4, 0.8, 0.1465], ["Si", 0.7, 0.9, 0.1465], ["Si", 0.6, 0.2, 0.1465], ["Si", 0.9, 0.3, 0.1465], ["Si", 0.8, 0.6, 0.1465], ["Si", 0.1, 0.7, 0.1465], ["C", 0.25, 0.25, 0.1098], ["C", 0.35, 0.95, 0.1098], ["C", 0.45, 0.65, 0.1098], ["C", 0.55, 0.35, 0.1098], ["C", 0.65, 0.05, 0.1098], ["C", 0.75, 0.75, 0.1098], ["C", 0.85, 0.45, 0.1098], ["C", 0.95, 0.15, 0.1098], ["C", 0.05, 0.85, 0.1098], ["C", 0.15, 0.55, 0.1098], ["Si", 0.1008, 0.1983, 0.0739], ["Si", 0.1996, 0.899, 0.0733], ["Si", 0.2991, 0.6015, 0.0734], ["Si", 0.3983, 0.3039, 0.0742], ["Si", 0.4987, 0.0032, 0.0741], ["Si", 0.6036, 0.7034, 0.0717], ["Si", 0.7017, 0.403, 0.0732], ["Si", 0.7998, 0.0986, 0.074], ["Si", 0.8961, 0.7969, 0.0707], ["Si", 0.9988, 0.4996, 0.0719], ["C", 0.149, 0.0497, 0.0376], ["C", 0.4482, 0.1566, 0.0384], ["C", 0.3497, 0.4522, 0.0367], ["C", 0.656, 0.5527, 0.0332], ["C", 0.5497, 0.8572, 0.0367], ["C", 0.8458, 0.9505, 0.035], ["C", 0.7506, 0.2501, 0.0385], ["C", 0.051, 0.3462, 0.0366], ["C", 0.9464, 0.6456, 0.0309], ["C", 0.2492, 0.7489, 0.0368], ["Si", 0.0025, 0.9901, 0.0004], ["Si", 0.3012, 0.1021, 0.0029], ["Si", 0.2002, 0.3997, 0.0007], ["Si", 0.4976, 0.5085, 0.0013], ["Si", 0.3994, 0.8045, 0.0017], ["Si", 0.6856, 0.9328, 0.999], ["Si", 0.5944, 0.2181, 0.0036], ["Si", 0.9053, 0.2786, 0.0026], ["Si", 0.8077, 0.5684, 0.9905], ["Si", 0.1029, 0.7013, 0.9977], ["O", 0.3479, 0.0705, 0.886], ["O", 0.4495, 0.6554, 0.9756], ["O", 0.5574, 0.3832, 0.7899], ["Hf", 0.3393, 0.4251, 0.5705], ["Ti", 0.8817, 0.7514, 0.6972], ["O", 0.7925, 0.5035, 0.8282], ["O", 0.1527, 0.5467, 0.9743], ["O", 0.2417, 0.7459, 0.4649], ["O", 0.0984, 0.7592, 0.6979], ["O", 0.7789, 0.9402, 0.6093], ["O", 0.3893, 0.1203, 0.5817], ["N", 0.4458, 0.1448, 0.4693], ["O", 0.2102, 0.7804, 0.8805], ["O", 0.2062, 0.2948, 0.5468], ["O", 0.2501, 0.5535, 0.7111], ["O", 0.5689, 0.8804, 0.8446], ["Ti", 0.8483, 0.6396, 0.7899], ["O", 0.6996, 0.8366, 0.9562], ["Hf", 0.7447, 0.4302, 0.8914], ["O", 0.1606, 0.8891, 0.6057], ["O", 0.9823, 0.077, 0.5471], ["N", 0.9177, 0.655, 0.6412], ["O", 0.3444, 0.6125, 0.8006], ["O", 0.7303, 0.2595, 0.6265], ["Hf", 0.5318, 0.5622, 0.8156], ["O", 0.5484, 0.0159, 0.6497], ["O", 0.8721, 0.8308, 0.7615], ["N", 0.8222, 0.2449, 0.7096], ["N", 0.9574, 0.002, 0.6857], ["O", 0.1625, 0.1409, 0.6352], ["O", 0.4712, 0.6981, 0.6624], ["O", 0.0549, 0.6848, 0.5454], ["Hf", 0.4147, 0.512, 0.6742], ["O", 0.779, 0.606, 0.9366], ["O", 0.5934, 0.4281, 0.6977], ["O", 0.5108, 0.8466, 0.5666], ["N", 0.4876, 0.0992, 0.7944], ["Hf", 0.5944, 0.2419, 0.7464], ["N", 0.3486, 0.9532, 0.9731], ["O", 0.5409, 0.3894, 0.556], ["O", 0.8475, 0.9548, 0.4661], ["Ti", 0.1048, 0.5739, 0.6585], ["Hf", 0.7992, 0.4203, 0.6753], ["O", 0.2824, 0.9869, 0.6908], ["Hf", 0.8153, 0.973, 0.5443], ["O", 0.9522, 0.1377, 0.9739], ["O", 0.2738, 0.9426, 0.5304], ["O", 0.3986, 0.8523, 0.7547], ["N", 0.2431, 0.5768, 0.6136], ["O", 0.5499, 0.3616, 0.975], ["Hf", 0.9693, 0.025, 0.7617], ["O", 0.8337, 0.4308, 0.5571], ["N", 0.1437, 0.916, 0.7855], ["O", 0.0507, 0.6517, 0.7959], ["Hf", 0.5849, 0.8998, 0.7758], ["O", 0.946, 0.647, 0.4621], ["O", 0.7261, 0.0226, 0.8893], ["O", 0.4188, 0.2069, 0.7139], ["N", 0.5431, 0.8483, 0.474], ["Hf", 0.5838, 0.6766, 0.5275], ["O", 0.2496, 0.2491, 0.976], ["Ti", 0.8828, 0.1107, 0.8736], ["O", 0.387, 0.3458, 0.6336], ["O", 0.6033, 0.291, 0.879], ["Hf", 0.2349, 0.7478, 0.5597], ["O", 0.0388, 0.9979, 0.8815], ["N", 0.6679, 0.116, 0.5389], ["Hf", 0.2992, 0.0572, 0.7575], ["Hf", 0.2278, 0.7132, 0.7588], ["O", 0.1439, 0.0567, 0.4625], ["Hf", 0.0563, 0.8178, 0.8405], ["N", 0.015, 0.4086, 0.6625], ["Hf", 0.0386, 0.2202, 0.6882], ["Hf", 0.5308, 0.0999, 0.8625], ["Hf", 0.2174, 0.944, 0.917], ["Hf", 0.6006, 0.8093, 0.628], ["O", 0.8478, 0.5799, 0.7279], ["O", 0.8915, 0.2894, 0.8878], ["O", 0.3438, 0.4467, 0.4634], ["Ti", 0.6985, 0.2976, 0.5649], ["O", 0.5921, 0.604, 0.8783], ["O", 0.8574, 0.7637, 0.8516], ["O", 0.6399, 0.0822, 0.9754], ["O", 0.7499, 0.2547, 0.4631], ["O", 0.8526, 0.408, 0.9717], ["Hf", 0.877, 0.6233, 0.5732], ["Hf", 0.4787, 0.0249, 0.5284], ["O", 0.7185, 0.8311, 0.6853], ["O", 0.6626, 0.6375, 0.5922], ["Hf", 0.3821, 0.1372, 0.6496], ["O", 0.0465, 0.3506, 0.4622], ["N", 0.0628, 0.8537, 0.9682], ["Ti", 0.1248, 0.9245, 0.6637], ["N", 0.6412, 0.5574, 0.4701], ["O", 0.8661, 0.0992, 0.8131], ["O", 0.7808, 0.7658, 0.5304], ["Hf", 0.174, 0.1006, 0.5648], ["O", 0.6476, 0.6938, 0.7813], ["Hf", 0.7517, 0.0641, 0.6683], ["O", 0.3838, 0.6138, 0.5361], ["O", 0.6759, 0.0416, 0.7339], ["N", 0.1232, 0.1743, 0.7472], ["Hf", 0.6956, 0.7859, 0.8923]]}, "structure_after_r2scan": {"lattice_angstrom": [[8.708, 4.354, 0.0], [-4.354, 8.708, 0.0], [0.0, 0.0, 29.731]], "sites_fractional": [["Si", 0.0031, 0.0033, 0.437], ["Si", 0.3016, 0.101, 0.439], ["Si", 0.1988, 0.398, 0.4375], ["Si", 0.499, 0.498, 0.4392], ["Si", 0.3978, 0.7987, 0.44], ["Si", 0.6966, 0.8979, 0.4395], ["Si", 0.5994, 0.2005, 0.4402], ["Si", 0.9005, 0.3022, 0.4374], ["Si", 0.7975, 0.5986, 0.439], ["Si", 0.0978, 0.6972, 0.4379], ["C", 0.2504, 0.2488, 0.4024], ["C", 0.3496, 0.9483, 0.4036], ["C", 0.4486, 0.6499, 0.4035], ["C", 0.5497, 0.349, 0.4032], ["C", 0.6503, 0.0492, 0.4039], ["C", 0.7495, 0.751, 0.4034], ["C", 0.8486, 0.4511, 0.4023], ["C", 0.949, 0.1506, 0.4022], ["C", 0.0496, 0.8499, 0.4031], ["C", 0.1501, 0.5494, 0.4024], ["Si", 0.1004, 0.1999, 0.3658], ["Si", 0.2005, 0.8996, 0.3662], ["Si", 0.3001, 0.6001, 0.3661], ["Si", 0.4003, 0.2999, 0.3662], ["Si", 0.4998, 0.9995, 0.3667], ["Si", 0.599, 0.7, 0.3665], ["Si", 0.699, 0.3996, 0.3662], ["Si", 0.7989, 0.0995, 0.3661], ["Si", 0.8991, 0.8001, 0.3662], ["Si", 0.9992, 0.5002, 0.366], ["C", 0.15, 0.05, 0.3295], ["C", 0.45, 0.15, 0.3295], ["C", 0.35, 0.45, 0.3295], ["C", 0.65, 0.55, 0.3295], ["C", 0.55, 0.85, 0.3295], ["C", 0.85, 0.95, 0.3295], ["C", 0.75, 0.25, 0.3295], ["C", 0.05, 0.35, 0.3295], ["C", 0.95, 0.65, 0.3295], ["C", 0.25, 0.75, 0.3295], ["Si", 0.0, 0.0, 0.2929], ["Si", 0.3, 0.1, 0.2929], ["Si", 0.2, 0.4, 0.2929], ["Si", 0.5, 0.5, 0.2929], ["Si", 0.4, 0.8, 0.2929], ["Si", 0.7, 0.9, 0.2929], ["Si", 0.6, 0.2, 0.2929], ["Si", 0.9, 0.3, 0.2929], ["Si", 0.8, 0.6, 0.2929], ["Si", 0.1, 0.7, 0.2929], ["C", 0.25, 0.25, 0.2563], ["C", 0.35, 0.95, 0.2563], ["C", 0.45, 0.65, 0.2563], ["C", 0.55, 0.35, 0.2563], ["C", 0.65, 0.05, 0.2563], ["C", 0.75, 0.75, 0.2563], ["C", 0.85, 0.45, 0.2563], ["C", 0.95, 0.15, 0.2563], ["C", 0.05, 0.85, 0.2563], ["C", 0.15, 0.55, 0.2563], ["Si", 0.1, 0.2, 0.2197], ["Si", 0.2, 0.9, 0.2197], ["Si", 0.3, 0.6, 0.2197], ["Si", 0.4, 0.3, 0.2197], ["Si", 0.5, 1.0, 0.2197], ["Si", 0.6, 0.7, 0.2197], ["Si", 0.7, 0.4, 0.2197], ["Si", 0.8, 0.1, 0.2197], ["Si", 0.9, 0.8, 0.2197], ["Si", 1.0, 0.5, 0.2197], ["C", 0.15, 0.05, 0.1831], ["C", 0.45, 0.15, 0.1831], ["C", 0.35, 0.45, 0.1831], ["C", 0.65, 0.55, 0.1831], ["C", 0.55, 0.85, 0.1831], ["C", 0.85, 0.95, 0.1831], ["C", 0.75, 0.25, 0.1831], ["C", 0.05, 0.35, 0.1831], ["C", 0.95, 0.65, 0.1831], ["C", 0.25, 0.75, 0.1831], ["Si", 0.0, 0.0, 0.1465], ["Si", 0.3, 0.1, 0.1465], ["Si", 0.2, 0.4, 0.1465], ["Si", 0.5, 0.5, 0.1465], ["Si", 0.4, 0.8, 0.1465], ["Si", 0.7, 0.9, 0.1465], ["Si", 0.6, 0.2, 0.1465], ["Si", 0.9, 0.3, 0.1465], ["Si", 0.8, 0.6, 0.1465], ["Si", 0.1, 0.7, 0.1465], ["C", 0.25, 0.25, 0.1098], ["C", 0.35, 0.95, 0.1098], ["C", 0.45, 0.65, 0.1098], ["C", 0.55, 0.35, 0.1098], ["C", 0.65, 0.05, 0.1098], ["C", 0.75, 0.75, 0.1098], ["C", 0.85, 0.45, 0.1098], ["C", 0.95, 0.15, 0.1098], ["C", 0.05, 0.85, 0.1098], ["C", 0.15, 0.55, 0.1098], ["Si", 0.1007, 0.1979, 0.0738], ["Si", 0.2, 0.8986, 0.0731], ["Si", 0.2993, 0.6009, 0.0733], ["Si", 0.3988, 0.3033, 0.0743], ["Si", 0.4993, 0.0024, 0.0741], ["Si", 0.6043, 0.7026, 0.0717], ["Si", 0.7025, 0.4021, 0.0729], ["Si", 0.8, 0.0973, 0.0737], ["Si", 0.8969, 0.7967, 0.0707], ["Si", 0.9997, 0.4991, 0.072], ["C", 0.1492, 0.0495, 0.0378], ["C", 0.4499, 0.1562, 0.0389], ["C", 0.35, 0.4513, 0.037], ["C", 0.6581, 0.5523, 0.0328], ["C", 0.551, 0.8561, 0.0373], ["C", 0.8465, 0.9488, 0.0345], ["C", 0.7513, 0.249, 0.0384], ["C", 0.0509, 0.3458, 0.0365], ["C", 0.9488, 0.645, 0.0317], ["C", 0.25, 0.7481, 0.0369], ["Si", 0.0045, 0.9885, 0.9999], ["Si", 0.3023, 0.1027, 0.0042], ["Si", 0.2008, 0.399, 0.001], ["Si", 0.4987, 0.5065, 0.0016], ["Si", 0.4014, 0.8025, 0.0026], ["Si", 0.6853, 0.9294, 0.9989], ["Si", 0.5953, 0.2157, 0.0037], ["Si", 0.9058, 0.2769, 0.0027], ["Si", 0.8145, 0.5697, 0.9916], ["Si", 0.1044, 0.7015, 0.9975], ["O", 0.3875, 0.0599, 0.8861], ["O", 0.4498, 0.6532, 0.9767], ["O", 0.5935, 0.3775, 0.79], ["Hf", 0.3605, 0.417, 0.5709], ["Ti", 0.909, 0.7441, 0.6965], ["O", 0.8303, 0.4961, 0.8292], ["O", 0.1525, 0.5447, 0.9746], ["O", 0.2459, 0.7453, 0.4653], ["O", 0.1246, 0.7504, 0.6972], ["O", 0.8045, 0.9285, 0.6087], ["O", 0.4081, 0.1132, 0.5829], ["N", 0.4508, 0.1432, 0.47], ["O", 0.2429, 0.7767, 0.885], ["O", 0.2217, 0.289, 0.55], ["O", 0.2845, 0.5487, 0.711], ["O", 0.6093, 0.876, 0.845], ["Ti", 0.8818, 0.6295, 0.7901], ["O", 0.6907, 0.8316, 0.9561], ["Hf", 0.7829, 0.424, 0.8936], ["O", 0.185, 0.8799, 0.6075], ["O", 0.0001, 0.0711, 0.5501], ["N", 0.9362, 0.6351, 0.642], ["O", 0.3784, 0.6081, 0.8019], ["O", 0.7608, 0.253, 0.626], ["Hf", 0.5652, 0.5538, 0.8172], ["O", 0.5777, 0.0139, 0.6489], ["O", 0.8996, 0.8209, 0.7616], ["N", 0.852, 0.2411, 0.7092], ["N", 0.9849, 0.9912, 0.6872], ["O", 0.1884, 0.1299, 0.6383], ["O", 0.4974, 0.6961, 0.6636], ["O", 0.0726, 0.6836, 0.5474], ["Hf", 0.4468, 0.5076, 0.6737], ["O", 0.8125, 0.614, 0.9377], ["O", 0.6271, 0.4256, 0.6965], ["O", 0.52, 0.8399, 0.5677], ["N", 0.5276, 0.092, 0.7949], ["Hf", 0.6298, 0.2353, 0.7465], ["N", 0.3527, 0.9538, 0.9754], ["O", 0.563, 0.3805, 0.5577], ["O", 0.8538, 0.9545, 0.4661], ["Ti", 0.1343, 0.5684, 0.6585], ["Hf", 0.8313, 0.4205, 0.6745], ["O", 0.3185, 0.9751, 0.6918], ["Hf", 0.8352, 0.9665, 0.5435], ["O", 0.9543, 0.1375, 0.9743], ["O", 0.2876, 0.9407, 0.5307], ["O", 0.4359, 0.8463, 0.7563], ["N", 0.273, 0.5722, 0.6139], ["O", 0.5491, 0.3592, 0.9758], ["Hf", 0.0028, 0.0111, 0.7632], ["O", 0.8543, 0.4261, 0.5569], ["N", 0.1783, 0.9043, 0.7864], ["O", 0.0865, 0.6423, 0.7957], ["Hf", 0.6248, 0.892, 0.776], ["O", 0.9505, 0.6463, 0.462], ["O", 0.7668, 0.0149, 0.8914], ["O", 0.4521, 0.2009, 0.7147], ["N", 0.5493, 0.8471, 0.4742], ["Hf", 0.5975, 0.6735, 0.5275], ["O", 0.2509, 0.2485, 0.9763], ["Ti", 0.9159, 0.1086, 0.8723], ["O", 0.4124, 0.3402, 0.6341], ["O", 0.6456, 0.2829, 0.8803], ["Hf", 0.2554, 0.7433, 0.5596], ["O", 0.0716, 0.995, 0.878], ["N", 0.6849, 0.107, 0.5398], ["Hf", 0.3355, 0.0468, 0.759], ["Hf", 0.2638, 0.7043, 0.7591], ["O", 0.1474, 0.0546, 0.4625], ["Hf", 0.0937, 0.8016, 0.8421], ["N", 0.053, 0.4022, 0.6656], ["Hf", 0.0644, 0.2132, 0.6909], ["Hf", 0.5707, 0.091, 0.8633], ["Hf", 0.243, 0.9484, 0.9165], ["Hf", 0.622, 0.8072, 0.6278], ["O", 0.8774, 0.5712, 0.7284], ["O", 0.9318, 0.2865, 0.8874], ["O", 0.3467, 0.4454, 0.4632], ["Ti", 0.7207, 0.2889, 0.5652], ["O", 0.6292, 0.5973, 0.879], ["O", 0.8952, 0.7555, 0.8524], ["O", 0.6405, 0.0796, 0.9754], ["O", 0.7533, 0.2546, 0.4631], ["O", 0.8518, 0.4048, 0.9707], ["Hf", 0.8931, 0.6173, 0.5728], ["Hf", 0.4934, 0.0206, 0.5283], ["O", 0.7459, 0.8217, 0.6847], ["O", 0.6809, 0.6339, 0.5921], ["Hf", 0.4097, 0.1328, 0.6507], ["O", 0.0493, 0.3502, 0.4622], ["N", 0.0651, 0.853, 0.9678], ["Ti", 0.1569, 0.9197, 0.6655], ["N", 0.6461, 0.5552, 0.4697], ["O", 0.8903, 0.0924, 0.8118], ["O", 0.7948, 0.7606, 0.5299], ["Hf", 0.1922, 0.0944, 0.5675], ["O", 0.6802, 0.6836, 0.7828], ["Hf", 0.7818, 0.0576, 0.6677], ["O", 0.4005, 0.6051, 0.5355], ["O", 0.7072, 0.0342, 0.7324], ["N", 0.1559, 0.1591, 0.7479], ["Hf", 0.7317, 0.7804, 0.8938]]}, "definitions": "The barrier for holes is the channel's valence edge less the insulator's, and that for electrons is the insulator's conduction edge less the channel's. By our own rule, the glass's valence edge passes over one filled level for every 20 anions, which in oxides usually puts it 0.2 to 0.7 eV under the highest, and with nitrogen can put it further. Its conduction edge passes over up to as many empty levels that are spread over fewer than ten atoms.", "run_times": ["r²SCAN and HSE06 on the channel's crystal in our DFT code (8 atoms): 9 s on 16 vCPUs (AMD EPYC).", "melt, quench and vibrations of the glass with PET-MAD, 6 runs (99 atoms): 696 to 803 s each on 4 vCPUs (Intel Xeon).", "r²SCAN relaxation of the glass in our DFT code, 6 runs (99 atoms): 232 to 465 s each on 16 vCPUs (AMD EPYC, Intel Xeon).", "levels of the glass in our DFT code, once with HSE06 and twice with dielectric-dependent PBE0, 6 runs (99 atoms): 440 to 989 s each on 16 vCPUs (AMD EPYC, Intel Xeon).", "melt and quench of the insulator on the channel with PET-MAD, 10 runs (233 atoms): 725 to 1,507 s each on 16 vCPUs (AMD EPYC, Intel Xeon).", "r²SCAN relaxation of the stack in our DFT code, 10 runs (233 atoms): 104 to 353 s each on 16 vCPUs (AMD EPYC, Intel Xeon)."]}